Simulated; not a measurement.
{"formula": "Mn3SnN", "space_group": "Pm-3m", "property": "relaxed structure and formation energy", "method": {"name": "r²SCAN", "program": "dft", "known_error": "On magnetic metals in our tests, it missed measured formation enthalpies by 0.08 eV per atom and volumes by 2% on average."}, "notes": ["A learned potential took the relaxation's first steps, and DFT finished it. No distortion of lower symmetry was looked for, except any that an order of spins or orbitals brings, so the crystal may be unstable against one.", "The values with spin–orbit coupling rest on a further run, with no atom moved and the spins started along c. All the others leave it out.", "The hull is built from a list of measured and predicted phases of these elements, in the same method. Most of those were relaxed by a learned potential and then loosely by DFT, which in a few left the potential's cell as it was.", "In our tests the cohesive energies of 22 transition metals missed by 0.4 eV per atom on average, and a compound carries its elements' errors in proportion.", "The states at the Fermi level are averaged over about 0.1 eV.", "Our list of phases has no other structure of this formula, so none was compared.", "A non-collinear magnetic order, of which none was calculated, may be lower.", "r²SCAN can give a metal moments that are too large, or that the real one lacks, and can choose the wrong order.", "r²SCAN's large moments on Mn made several metals' volumes over 5% too large in our tests."], "caution": "Some of these results are doubtful; see the notes after them.", "values": {"formation_energy_eV_per_atom": -0.331, "energy_above_hull_meV_per_atom": 0, "cohesive_energy_eV_per_atom": 3.88, "band_gap_eV": 0.0, "states_at_fermi_level_per_eV_per_atom": 0.32, "unenhanced_sommerfeld_coefficient_mJ_per_K2_per_mol_of_atoms": 0.75, "density_g_per_cm3": 7.24, "volume_Å3_per_atom": 13.65, "magnetic_order": "antiferromagnetic", "kind_of_order_is_decided_in_this_method": false, "net_moment_μB_per_formula_unit": 0.0, "formation_energy_with_spin_orbit_eV_per_atom": -0.331, "band_gap_with_spin_orbit_eV": 0.0, "states_at_fermi_level_with_spin_orbit_per_eV_per_atom": 0.33, "dimensions_of_bonding": 3, "is_polar": false, "nearest_neighbours_Å": {"Mn–N": 2.04, "Mn–Sn": 2.89}, "neighbours": {"Mn": "2 N at 2.04 Å (180° apart), 8 Mn at 2.89 Å and 4 Sn at 2.89 Å", "Sn": "12 Mn at 2.89 Å [cuboctahedron]", "N": "6 Mn at 2.04 Å [NMn₆ octahedron]"}, "lowest_mixture_of_other_formulas": [{"formula": "Mn3N2", "space_group": "I4/mmm", "share_of_atoms": 0.5, "formation_energy_eV_per_atom": -0.585, "structure_is_from": "the Materials Project"}, {"formula": "Mn3Sn2", "space_group": "Pnma", "share_of_atoms": 0.5, "formation_energy_eV_per_atom": -0.062, "structure_is_from": "the Materials Project"}], "energy_above_that_mixture_meV_per_atom": -8}, "measured": ["Measured at an unlisted temperature: a = 4.060 Å (Nardin et al., Comptes Rendus Hebdomadaires des Seances de l'Academie des Sciences, Serie C, Sciences Chimiques 274, 2168, 1972; COD 1009050). The relaxed volume is 2.0% larger.", "The measured Néel temperature is 475 K, below which the lattice is tetragonally distorted, by neutron diffraction, on a powder (quoted by Rimmler, thesis, 2024).", "Measured: saturation moment per atom 0.396 μB (perovskite, ferromagnetic, per Mn atom)."], "structure": {"cell": {"a": 4.087}, "sites": [["Mn", "3c", 0, 0.5, 0.5], ["Sn", "1a", 0, 0, 0], ["N", "1b", 0.5, 0.5, 0.5]], "relaxed_in": "r²SCAN", "before_relaxation": {"source": "a measured one from the Crystallography Open Database", "space_group": "Pm-3m", "cell": {"a": 4.06}, "sites": [["Mn", "3c", 0, 0.5, 0.5], ["Sn", "1a", 0, 0, 0], ["N", "1b", 0.5, 0.5, 0.5]]}}, "notes_on_the_results": {"notes": ["The formation energy is relative to antiferromagnetic δ-Mn (lower in r²SCAN than its usual form), grey Sn and N₂ molecules.", "The relaxed crystal is itself among the listed phases, one from the Materials Project, and the Materials Project or the COD lists a sample in its space group.", "The magnetic order is undecided, since the lowest states are too close to rank with confidence.", "In its magnetic order, a distortion strains the crystal by up to 2.7%, which is averaged out in the structure that is given."]}, "run_times": {"relaxation_and_ground_state": ["r²SCAN single point, 11 runs (spin-polarised): from 4 s (5 atoms, 128 k-points) to 58 s (10 atoms, 7×7×7 k-mesh, light settings) on 4 vCPUs, summing to 4.0 min.", "r²SCAN single point, 2 runs (10 atoms, spin-polarised): 13 s (7×7×7 k-mesh, light settings) and 19 s (9×9×9 k-mesh) on 16 vCPUs.", "r²SCAN relaxation (5 atoms, 686 k-points, spin-polarised, 9 steps): 43 s on 4 vCPUs (AMD EPYC).", "r²SCAN relaxation, 2 runs (spin-polarised): 14 s (5 atoms, 9×9×9 k-mesh, 6 steps) and 26 s (10 atoms, 7×7×7 k-mesh, 5 steps) on 16 vCPUs (AMD EPYC).", "r²SCAN single point with band energies (10 atoms, 9×9×9 k-mesh, bands at 189 k-points, spin-polarised): 15 s on 16 vCPUs (AMD EPYC).", "r²SCAN single point with density of states (10 atoms, 5×5×5 k-mesh, 10×10×10 k-mesh for the density of states, spin-polarised): 8 s on 16 vCPUs (AMD EPYC).", "r²SCAN+SOC single point with density of states (10 atoms, 5×5×5 k-mesh, 10×10×10 k-mesh for the density of states): 1.7 min on 16 vCPUs (AMD EPYC).", "Together these used 71 vCPU-minutes."]}}